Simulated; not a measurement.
{"formula": "SrFeAgP", "space_group": "P4/nmm", "property": "plasma frequency and Fermi velocity", "method": {"name": "r²SCAN", "program": "The DFT code and BoltzTraP2 26.3.1", "known_error": "In our tests on 28 metals, its plasma frequencies missed the measured ones by 13% in the median and were mostly too high, most of all in the magnets Fe and FeSn, at 1.7 and 2.6 times the measured."}, "notes": ["BoltzTraP2 interpolated the bands from 1950 irreducible k-points. The sums over the Fermi surface are at 300 K, without spin–orbit coupling, averaged over magnetic domains. The plasma frequency is Drude's, unscreened. All electrons are taken to have one mean free path λ, which isn't calculated. Correlations that make electrons heavier are left out.", "These are the figures of the magnetic order that is given, and can change much with that order.", "The remaining notes are on the crystal's structure and ground state.", "r²SCAN puts the magnetic metals Cr, Fe and Co too low in energy beside many of their compounds, so one that has been made can seem unstable, most of all where that element is among its competing phases.", "In square sheets of Fe in tetrahedra, r²SCAN gives moments that are too large, and often a gap. Real crystals with such sheets are mostly metals, with smaller moments or, as in FeSe and LiFeAs, no magnetic order.", "r²SCAN can give a metal moments that are too large, or that the real one lacks, and can choose the wrong order."], "caution": "The crystal's structure or ground state is in some doubt; see the notes after the results.", "structure": {"origin_choice": 2, "cell": {"a": 3.865, "c": 11.175}, "sites": [["Sr", "2c", 0.25, 0.25, 0.2515], ["Fe", "2a", 0.75, 0.25, 0], ["Ag", "2b", 0.75, 0.25, 0.5], ["P", "2c", 0.25, 0.25, 0.8863]], "relaxed_in": "r²SCAN", "starting_structure": "a calculated one from the Alexandria database"}, "values": {"plasma_frequency_eV": 2.5, "rms_fermi_velocity_1e5_m_per_s": 3.87, "resistivity_times_mean_free_path_1e-16_ohm_m2": 36.7, "lowest_plasma_frequency_eV": 1.43, "highest_plasma_frequency_eV": 2.88, "resistivity_times_mean_free_path_along_best_axis_1e-16_ohm_m2": 29.7, "resistivity_times_mean_free_path_along_worst_axis_1e-16_ohm_m2": 69.2}, "ground_state": {"method": "r²SCAN", "program": "dft", "energy_above_hull_meV_per_atom": 109, "magnetic_order": "antiferromagnetic"}, "notes_on_the_results": {"notes": ["The plasma frequency is 2.88 eV in the ab plane and 1.43 along c, with a root mean square of 2.50. On their own k-mesh, these sums have 0.33 states per eV and atom at the Fermi level.", "The resistivity times λ is 29.7 × 10⁻¹⁶ Ω m² in the ab plane and 69.2 along c, with a harmonic mean of 36.7.", "The remaining notes are on the crystal's structure and ground state.", "In its magnetic order, a distortion strains the crystal by up to 0.9%, which is averaged out in the structure that is given."]}, "run_times": {"this_property": ["r²SCAN single point with band energies, 13 runs (16 atoms, 294 k-points, spin-polarised): from 27 s (bands at 294 k-points) to 1.7 min (bands at 320 k-points) on 16 vCPUs (AMD EPYC), summing to 14 min.", "BoltzTraP2, band interpolation and Boltzmann transport, 5 runs (16 atoms, 14 bands): from 4 s (50 irreducible k-points) to 27 s (1,950 irreducible k-points) on 4 vCPUs (AMD EPYC), summing to 52 s.", "Together these used 3.9 vCPU-hours."]}}